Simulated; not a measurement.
{"formula": "Mg5Zn3", "space_group": "I4/mmm", "property": "optical response and colour of a metal", "method": {"name": "r²SCAN", "program": "dft", "known_error": "In our tests on 21 metals, its reflectance near 633 nm missed the measured one by 4 percentage points in the median, but by 19 to 28 in copper, TiN and AuAl₂, and in an earlier test by 38 in VN."}, "notes": ["The spectrum is that of independent particles, without local fields or spin–orbit coupling. The free electrons' damping isn't calculated, but taken as 0.1 eV. The transitions between bands are smeared by 0.1 eV, and their lifetimes, which would smooth peaks and dips, are left out.", "A reflectance is a flat surface's at normal incidence, and the colour is that of its mirror reflection in daylight. They and ε are means over polarisations. The film is free-standing and has that mean ε, and the sunlight is AM1.5G. The sphere is far smaller than the wavelength, and a value for a range is a mean over photon energy.", "The lowest plasmon is taken as the first energy at which ε₁ rises through zero with an ε₂ under 2, or under 5 if that zero is sharp. The strongest peak of energy loss can lie far higher. Over 8 eV ε₁ often grazes zero, so the plasmon can be many eV wide, and another zero could have counted. Its energy hasn't been tested against measurement."], "caution": "The crystal's structure or ground state is in some doubt; see the notes after the results.", "structure": {"cell": {"a": 4.377, "c": 15.547}, "sites": [["Mg", "2a", 0, 0, 0], ["Mg", "8g", 0, 0.5, 0.1349], ["Zn", "2b", 0, 0, 0.5], ["Zn", "4e", 0, 0, 0.2478]], "relaxed_in": "r²SCAN", "starting_structure": "a calculated one from the Alexandria database"}, "values": {"unscreened_plasma_energy_of_free_electrons_eV": 7.92, "least_unscreened_plasma_energy_over_polarisations_eV": 7.85, "polarisation_of_plasmon_and_onset": "none, as they are those of the mean ε", "lowest_plasmon_eV": 11.56, "interband_onset_eV": null, "reflectance_percent": {"450 nm": 88, "550 nm": 87, "633 nm": 87, "650 nm": 87}, "permittivity_at_633_nm": {"ε1": -35, "ε2": 17}, "interband_ε2": {"0.5 eV": 126, "0.75 eV": 81, "1 eV": 39, "1.25 eV": 29, "1.5 eV": 40, "2 eV": 15, "3 eV": 4.5, "5 eV": 1.0}, "plasmonic_quality_−ε1/ε2_at_633_nm": 2.0, "colour_CIELAB": {"L*": 95, "a*": 0, "b*": -1, "C*": 1}, "sunlight_absorbed_by_an_opaque_piece_percent": 13, "daylight_through_a_10_nm_film_percent": 17, "width_of_hyperbolic_range_eV": 0.0, "absorption_of_a_small_sphere_in_water_um2_per_um3": {"400 to 700 nm": 5.4, "700 to 1350 nm": 1.6}, "mean_interband_ε2_from_800_to_2500_nm": 59}, "ground_state": {"method": "r²SCAN", "program": "dft", "energy_above_hull_meV_per_atom": 58, "magnetic_order": "none"}, "notes_on_the_results": {"notes": ["The free electrons' plasma energy is 7.92 eV (7.8 across c and 8.1 along c). With the transitions between bands, the lowest plasmon lies at 11.56 eV, where the mean ε₁ rises through zero and ε₂, with the free electrons' part, is 0.26.", "Up to 8 eV, the mean ε₂ of the transitions between bands has a local peak of 41 at 1.5 eV. It is already over 1 at 0.3 eV, the lowest energy that is looked at, so no onset is given. A clear window, in which it stays under 1 just above the plasmon, is looked for only where the plasmon lies under 5 eV.", "The absorption of a small sphere of it in water has no strong, clear peak between 0.5 and 5 eV, but rises to 159 μm² per μm³ by 5 eV. The sphere's plasmon needs ε₁ near −3.5 and a small ε₂.", "The remaining notes are on the crystal's structure and ground state.", "Another structure of this formula, one built by analogy with a form of Mg₅Hg₃, in space group P6_3/mcm, lies 26 meV per atom below the crystal."]}, "run_times": {"this_property": ["r²SCAN single point with independent-particle optics (8 atoms, 400 k-points, 200-point k-mesh for the optics, 89 bands, k·p interpolation between the k-points): 86 s on 4 vCPUs (Intel Xeon)."]}}